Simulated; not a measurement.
{"formula": "V6O13", "space_group": "C2/m", "property": "relaxed structure and ground state", "method": {"name": "r²SCAN+rVV10", "program": "dft", "in_general": "The crystal is relaxed with density functional theory in a plane-wave PAW code, using r²SCAN+rVV10, with spin. That is r²SCAN, a meta-GGA functional, with the nonlocal rVV10 term for dispersion forces. DFT starts from a learned potential's guess (PET-MAD or PET-OMat) where that lies near the starting structure, and from the starting structure too where the guess goes far. A few collinear magnetic orders are tried wherever a moment survives, and the relaxation keeps the starting symmetry unless such an order lowers it. All this is at 0 K, for perfectly ordered crystals, without zero-point energy, spin–orbit coupling or a Hubbard U.", "caveats": ["The ground state's runs didn't search the filling of the open d or f shell, so a state of lower energy, perhaps with a gap, may have been missed."]}, "caution": "Some of these results are doubtful; see the notes after them.", "values": {"volume_Å3_per_atom": 11.28, "density_g_per_cm3": 3.98, "formation_energy_eV_per_atom": -2.628, "cohesive_energy_eV_per_atom": 6.14, "band_gap_eV": 0.0, "magnetic_order": "ferromagnetic", "net_spin_moment_μB_per_formula_unit": 4.0, "largest_atomic_spin_moment_μB": 0.74}, "structure": {"cell": {"a": 11.843, "b": 3.65, "c": 10.094, "beta": 100.75}, "sites": [["V", "4i", 0.0879, 0, 0.6374], ["V", "4i", 0.1472, 0, -0.0008], ["V", "4i", 0.2103, 0, 0.3631], ["O", "2a", 0, 0, 0], ["O", "4i", 0.0631, 0, 0.408], ["O", "4i", 0.1138, 0, 0.8037], ["O", "4i", 0.1768, 0, 0.198], ["O", "4i", 0.2515, 0, 0.5934], ["O", "4i", 0.3201, 0, 0.9991], ["O", "4i", 0.3796, 0, 0.3864]], "relaxed_in": "r²SCAN+rVV10", "starting_structure": "a measured one from the Crystallography Open Database", "before_relaxation": {"space_group": "C2/m", "cell": {"a": 11.922, "b": 3.68, "c": 10.138, "beta": 100.87}, "sites": [["V", "4i", 0.0874, 0, 0.6369], ["V", "4i", 0.1482, 0, 0.0004], ["V", "4i", 0.2132, 0, 0.3651], ["O", "2a", 0, 0, 0], ["O", "4i", 0.0626, 0, 0.4086], ["O", "4i", 0.114, 0, 0.8031], ["O", "4i", 0.1782, 0, 0.2006], ["O", "4i", 0.251, 0, 0.5923], ["O", "4i", 0.3212, 0, 0.9948], ["O", "4i", 0.3819, 0, 0.3878]]}}, "measured": ["Measured at an unlisted temperature: a = 11.922 Å, b = 3.680 Å, c = 10.138 Å and β = 100.87° (Dernier, Materials Research Bulletin 9, 955, 1974; COD 1542187). The relaxed volume is 1.9% smaller. In the measured cell, the relaxed fractional coordinates put every atom within 0.05 Å of its measured place."], "notes_on_the_results": {"notes": ["Relaxed V₆O₁₃: space group C2/m, 19 atoms in the primitive cell, 11.28 Å³ per atom, 3.98 g/cm³", "Neighbours: V1 and V2 have 6 O at 1.65 to 2.28 Å [VO₆ octahedron, uneven bonds, angles 74 to 105°]. V3 has 6 O (1 at 1.64, 4 at 1.88 to 1.97 and 1 at 2.28 Å) [VO₆ octahedron, uneven bonds, angles 77 to 104°]. O1 has 2 V at 1.74 Å (180° apart). O2 has 3 V (1 at 1.76, 1 at 1.88 and 1 at 2.28 Å, the nearest two 152° apart). O3 and O4 have 2 V (1 at 1.64 to 1.65 and 1 at 1.94 to 1.97 Å) (176 to 179° apart). O5 has 4 V (2 at 1.91, 1 at 2.07 and 1 at 2.28 Å). O6 and O7 have 3 V at 1.87 to 2.05 Å. The shortest V–V distance is 3.01 Å.", "Formation energy: −2.628 eV per atom, from bcc V (space group Im-3m) and O₂ molecules.", "Magnetism: undecided, since the lowest states are too close to rank with confidence. One has opposed spins and no net moment, and the results here are for another, which is ferromagnetic, with a net moment of 4.00 μB per formula unit (μ₀M = 0.217 T). The pairs that O bridges at over 140° are V–O–V at 3.49 to 3.65 Å (145 to 180°). The moments within atomic spheres, whose radii are about 0.4 of each atom's shortest bond and so grow with it, are V1 0.36, V2 0.74, V3 0.55, O1 −0.14, O2 −0.08, O3 −0.06, O4 −0.08, O6 −0.07 μB.", "This is the lowest state found from 37 collinear starts. On the structure relaxed from parallel spins, rougher runs with fewer k-points give the states these energies in meV per V, by the share of pairs that are opposed: parallel, 0; none of V1–V3 at 3.01 Å, all of V1–V1 at 3.14 Å, none of V1–V2 at 3.59 Å and none of V2–V3 at 3.61 Å, +0.4; all of V1–V3 at 3.01 Å, none of V1–V1 at 3.14 Å, none of V1–V2 at 3.59 Å and none of V2–V3 at 3.61 Å, +7.8. With the full k-points, and relaxed only where that promised a gain, the best other state lies 0.9 meV per V higher. The list leaves out further states, from +8.1 up.", "Band gap (r²SCAN+rVV10): none, as the valence and conduction bands overlap, by at least 0.66 eV. The density of states at the Fermi level, averaged over about 0.1 eV, is 0.22 per eV per atom. Its spin polarisation is 100%, in favour of the majority spin. It is a half-metal: the minority spin has a gap of 2.57 eV, with the Fermi level 2.12 eV above the gap's lower edge."]}, "run_times": {"this_calculation": ["r²SCAN+rVV10 single point, 20 runs: from 9 s (19 atoms, 96 k-points, light settings) to 6.6 min (19 atoms, 432 k-points, spin-polarised) on 4 vCPUs, summing to 20 min.", "r²SCAN+rVV10 single point, 11 runs (spin-polarised): from 6 s (38 atoms, 48 k-points, light settings) to 49 s (19 atoms, 432 k-points) on 16 vCPUs, summing to 3.0 min.", "r²SCAN+rVV10 single point, 5 runs (38 atoms, 48 k-points, spin-polarised, light settings): 3 s each on one H100 GPU, summing to 16 s.", "r²SCAN+rVV10 relaxation, 3 runs (19 atoms, spin-polarised): from 18 s (180 k-points, 7 steps) to 37 s (200 k-points, 5 steps) on 16 vCPUs (AMD EPYC), summing to 75 s.", "r²SCAN+rVV10 single point, 2 runs (19 atoms, 96 k-points, spin-polarised, light settings): 10 to 22 s each on 16 vCPUs (AMD EPYC).", "r²SCAN+rVV10 single point, 4 runs (38 atoms, 48 k-points, spin-polarised, light settings): 58 s to 5.3 min each on 4 vCPUs, summing to 9.1 min.", "r²SCAN+rVV10 single point with band energies, 2 runs (19 atoms, 432 k-points, spin-polarised): 4 s (bands at 51 k-points) and 4 s (bands at 315 k-points) on one H100 GPU.", "r²SCAN+rVV10 single point with band energies, 2 runs (19 atoms, 432 k-points, spin-polarised): 18 s (bands at 34 k-points) and 20 s (bands at 15 k-points) on 16 vCPUs (AMD EPYC).", "Together these used 3.4 vCPU-hours and 24 s of an H100."]}}